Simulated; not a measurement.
{"formula": "FeSO4", "space_group": "Pnma", "property": "relaxed structure and ground state", "method": {"name": "RPBE", "program": "dft", "in_general": "The crystal is relaxed with density functional theory in a plane-wave PAW code, using RPBE, a GGA functional, with spin. DFT starts from a learned potential's guess (PET-MAD or PET-OMat) where that lies near the starting structure, and from the starting structure too where the guess goes far. A few collinear magnetic orders are tried wherever a moment survives, and the relaxation keeps the starting symmetry unless such an order lowers it. All this is at 0 K, for perfectly ordered crystals, without zero-point energy, spin–orbit coupling, a Hubbard U or long-range dispersion forces."}, "values": {"volume_Å3_per_atom": 13.07, "density_g_per_cm3": 3.22, "formation_energy_eV_per_atom": -1.07, "band_gap_eV": 0.48, "least_direct_gap_eV": 0.48, "magnetic_order": "antiferromagnetic", "net_spin_moment_μB_per_formula_unit": 0.0, "largest_atomic_spin_moment_μB": 3.32}, "structure": {"cell": {"a": 8.89, "b": 7.107, "c": 4.966}, "sites": [["Fe", "4a", 0, 0, 0], ["S", "4c", 0.1752, 0.25, 0.4613], ["O", "4c", 0.1152, 0.25, 0.743], ["O", "4c", 0.3462, 0.25, 0.4609], ["O", "8d", 0.1246, 0.0755, 0.3193]], "relaxed_in": "RPBE", "starting_structure": "a measured one from the Crystallography Open Database", "before_relaxation": {"space_group": "Pnma", "cell": {"a": 8.704, "b": 6.801, "c": 4.787}, "sites": [["Fe", "4a", 0, 0, 0], ["S", "4c", 0.1782, 0.25, 0.4766], ["O", "4c", 0.1222, 0.25, 0.7681], ["O", "4c", 0.3496, 0.25, 0.4686], ["O", "8d", 0.1259, 0.0708, 0.3377]]}}, "measured": ["Measured at an unlisted temperature: a = 8.704 Å, b = 6.801 Å and c = 4.787 Å (Weil, Acta Crystallographica E, 2007; COD 2216658). The relaxed volume is 10.7% larger. In the measured cell, the relaxed fractional coordinates put every atom within 0.14 Å of its measured place."], "notes_on_the_results": {"notes": ["Relaxed FeSO₄: space group Pnma, 24 atoms in the primitive cell, 13.07 Å³ per atom, 3.22 g/cm³", "Neighbours: Fe has 6 O (2 at 2.01, 2 at 2.25 and 2 at 2.42 Å, the nearest two 180° apart) [FeO₆ octahedron, uneven bonds, angles 74 to 106°]. S has 4 O (3 at 1.50 and 1 at 1.52 Å). O1 has 1 S at 1.50 Å and 2 Fe at 2.42 Å. O2 has 1 S at 1.52 Å and 2 Fe at 2.25 Å. O3 has 1 S at 1.50 Å and 1 Fe at 2.01 Å (S–O–Fe 139°). The shortest Fe–Fe distance is 3.55 Å.", "Formation energy: −1.070 eV per atom, from ferromagnetic bcc Fe (space group Im-3m), orthorhombic S₈ (space group Fddd) and O₂ molecules.", "Magnetism: antiferromagnetic, with no net moment. Spins are parallel out to 3.55 Å, and opposed in all of the Fe–Fe pairs at 4.97 Å and in half at 5.09 Å. The spins form (001) layers 2.5 Å apart, two up and two down. The moments within atomic spheres, whose radii are about 0.4 of each atom's shortest bond and so grow with it, are Fe ±3.32, O2 ±0.05, O3 ±0.04 μB.", "This is the lowest state found from 16 collinear starts. On the structure relaxed from parallel spins, rougher runs with fewer k-points give the states these energies in meV per Fe, by the share of Fe–Fe pairs that are opposed: this order (none at 3.55 Å, all at 4.97 Å and half at 5.09 Å), −9.1; none at 3.55 Å, none at 4.97 Å and all at 5.09 Å, −7.7; half at 3.55 Å, all at 4.97 Å and half at 5.09 Å, −7.3; all at 3.55 Å, none at 4.97 Å and none at 5.09 Å, −7.2; parallel, 0. With the full k-points, and relaxed only where that promised a gain, this state lies 9.1 meV per Fe below parallel spins. Relaxing this order promised next to no gain, so its structure is the one to which the parallel start relaxed. The list leaves out further states, from −4.1 up.", "Band gap (RPBE): 0.48 eV, direct. That is in the zone of the magnetic cell, which is twice as large as the crystal's primitive cell and folds its bands."]}, "run_times": {"this_calculation": ["RPBE single point, 10 runs (24 atoms): from 12 s (48 k-points, spin-polarised, light settings) to 31 s (54 k-points, spin-polarised, light settings) on 4 vCPUs (AMD EPYC), summing to 3.4 min.", "RPBE single point, 16 runs (spin-polarised): from 9 s (24 atoms, 54 k-points, light settings) to 27 s (48 atoms, 24 k-points, light settings) on 16 vCPUs, summing to 4.1 min.", "RPBE relaxation (24 atoms, 72 k-points, spin-polarised, 7 steps): 22 s on 16 vCPUs (AMD EPYC).", "RPBE single point with band energies, 2 runs (48 atoms, 72 k-points, spin-polarised): 50 s (bands at 18 k-points) and 91 s (bands at 73 k-points) on 16 vCPUs.", "Together these used 2.0 vCPU-hours."]}}